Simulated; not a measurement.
{"formula": "V4Rh5As5", "space_group": "I-4", "property": "effective masses", "method": {"name": "r²SCAN without spin–orbit coupling or phonons, as the bare bands' conductivity masses, averaged over each edge's carriers at 300 K", "program": "The DFT code and BoltzTraP2 26.3.1", "known_error": "We have no test on the edges of a gap that may lie between d levels, whose masses depend strongly on the functional."}, "notes": ["A carrier's mass is the harmonic mean over directions.", "The distance to the next band is the least at one k-point, among the states within 0.1 eV of the edge.", "Coordinates of k are in the reciprocal axes of the conventional cell."], "caution": "Some of these results are doubtful; see the notes after them.", "values": {"electron_mass_mₑ": 1.1, "electron_masses_by_direction_mₑ": {"in the ab plane": 1.5, "along c": 0.67}, "electron_density_of_states_mass_mₑ": 1.8, "effective_density_of_conduction_states_at_300_K_per_cm3": 6.3e+19, "conduction_bottom_at": "zone-boundary point k = (0.5, 0.5, 0)", "distance_to_the_next_conduction_band_eV": 0.29, "hole_mass_mₑ": 2.0, "hole_masses_by_direction_mₑ": {"in the ab plane": 3.2, "along c": 1.1}, "hole_density_of_states_mass_mₑ": 4.9, "effective_density_of_valence_states_at_300_K_per_cm3": 2.8e+20, "valence_top_at": "zone-boundary point k = (0.5, 0, 0.5)", "distance_to_the_next_valence_band_eV": 0.02}, "structure": {"cell": {"a": 9.044, "c": 5.782}, "sites": [["V", "8g", 0.0992, 0.2004, 0.2532], ["Rh", "2a", 0, 0, 0], ["Rh", "8g", 0.107, 0.7125, 0.4814], ["As", "2c", 0, 0.5, 0.25], ["As", "8g", 0.091, 0.2112, 0.7567]], "relaxed_in": "r²SCAN", "starting_structure": "a calculated one from the Open Quantum Materials Database"}, "ground_state": {"method": "r²SCAN", "program": "dft", "energy_above_hull_meV_per_atom": 79, "magnetic_order": "none"}, "notes_on_the_results": {"notes": ["The gap of these bands, 0.63 eV, is well under HSE06's with spin–orbit coupling, 1.34, but HSE06 can overstate the gaps of such compounds, so either may be the nearer.", "The remaining notes are on the crystal's structure and ground state.", "At its size, the gap in r²SCAN is typically 20 to 40% too narrow, by our tests, and can be under half the real one."]}, "run_times": {"this_property": ["r²SCAN single point with band energies (14 atoms, 96 k-points, bands at 42 k-points): 27 s on 4 vCPUs (Intel Xeon).", "r²SCAN single point with band energies, 4 runs (14 atoms, 96 k-points): from 21 s (bands at 271 k-points) to 2.2 min (bands at 320 k-points) on 16 vCPUs, summing to 4.4 min.", "BoltzTraP2, band interpolation and Boltzmann transport (14 atoms, 8 bands, 551 irreducible k-points): 7 s on 4 vCPUs (Intel Xeon).", "Together these used 73 vCPU-minutes."]}}